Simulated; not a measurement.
{"formula": "Ta2VPtN", "space_group": "P4/mmm", "property": "magnetic ground state among collinear orders", "method": {"name": "r²SCAN", "program": "dft", "known_error": "On metals of V to Ni other than oxides and halides in our tests, it told rightly whether a magnet has a net moment or is an antiferromagnet in 82 of 96, made strong magnets' net moments 14% too large on average, and gave moments to 13 of 22 that have no magnetic order. Its competing phases and elements may have used any of our builds. Put on one zero, their energies agreed within 0.13 meV per atom in nine of ten, but about one magnetic run in fifty ended in another state."}, "notes": ["The moments are spins alone, and a site's is that within a sphere whose radius is about 0.4 of its atom's shortest bond.", "The values with spin–orbit coupling rest on a further run, with no atom moved and the spins started along c. All the others leave it out.", "Plain r²SCAN's moments in the antiferromagnetic metals that we tested were about right where the measured ones are large, but 1 to 2 μB too high where those are about 2 μB or less. Plain r²SCAN also gives moments, small or large, to many metals that have no magnetic order."], "caution": "Some of these results are doubtful; see the notes after them.", "structure": {"cell": {"a": 4.191, "c": 3.992}, "sites": [["Ta", "2e", 0, 0.5, 0.5], ["V", "1a", 0, 0, 0], ["Pt", "1c", 0.5, 0.5, 0], ["N", "1b", 0, 0, 0.5]], "relaxed_in": "r²SCAN", "starting_structure": "a calculated one from the Alexandria database"}, "values": {"magnetic_order": "antiferromagnetic", "kind_of_order_is_decided_in_this_method": true, "net_moment_μB_per_formula_unit": 0.0, "site_moments_μB": {"V": [1.28, -1.28]}, "with_spin_orbit": {"sizes_of_spin_moments_μB": {"V": 1.28}}, "without_it_on_the_same_k_points": {"sizes_of_spin_moments_μB": {"V": 1.28}}, "list_of_orders": [{"order": "the ground state's order (spins opposed in all of the V–V pairs at 4.00 Å and none at 4.19 Å)", "energy_meV_per_magnetic_atom": -118}, {"order": "spins opposed in all of the V–V pairs at 4.00 Å and half at 4.19 Å", "energy_meV_per_magnetic_atom": -76}, {"order": "spins opposed in none of the V–V pairs at 4.00 Å and all at 4.19 Å", "energy_meV_per_magnetic_atom": -31}, {"order": "spins opposed in none of the V–V pairs at 4.00 Å and half at 4.19 Å", "energy_meV_per_magnetic_atom": -12.5}, {"order": "parallel spins", "energy_meV_per_magnetic_atom": 0}]}, "ground_state": {"method": "r²SCAN", "program": "dft", "energy_above_hull_meV_per_atom": 54}, "notes_on_the_results": {"notes": ["By their coarse meshes of k-points, the list's energies can be several meV off.", "Spins are opposed in all of the V–V pairs at 3.99 Å and in none at 4.19 Å. The spins form alternating (001) layers, 4.0 Å apart. The pairs that N bridges at over 140° are V–N–V at 3.99 Å (180°), all opposed.", "This is the lowest state found from seven collinear starts. The list's distances and energies, per V, are from rougher runs with fewer k-points, on the structure relaxed from parallel spins. With the two compared states relaxed and with the full k-points, this state lies 123 meV per V below parallel spins. The list leaves out further states, from +32 up."]}}